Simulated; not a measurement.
{"formula": "La0.25Sr0.75Rh2Ge2", "space_group": "I4/mmm", "property": "random alloy", "of": {"alloy": "La1-xSrxRh2Ge2", "x": 0.75}, "method": {"name": "r²SCAN on a special quasirandom cell of 80 atoms, at 0 K and without the entropy of mixing", "program": "The DFT code, and icet 4.0 for the arrangement", "known_error": "We have no test on such alloys, and in our tests on eight alloys of two metals, the mixing energy missed the measured or fitted one by 17 meV per atom on average, and by 48 in Cu–Au."}, "notes": ["In our tests two codes' mixing energies differed by up to 1.3 meV per atom, which here would be 0.03 eV in the interaction parameter.", "Neither end member was found to have moments, and the cell was calculated without spin.", "The cell holds only 4 La atoms, so it is a rough stand-in for a random alloy.", "The distances are means over each shared site's 16 nearest atoms."], "structure": {"cell": {"a": 4.19, "c": 10.796}, "sites": [[{"La": 0.25, "Sr": 0.75}, "2a", 0, 0, 0], ["Rh", "4d", 0, 0.5, 0.25], ["Ge", "4e", 0, 0, 0.3679]], "relaxed_in": "r²SCAN", "starting_structure": "one between the relaxed LaRh2Ge2 and SrRh2Ge2, both begun in the structure of LaRh2Ge2, which is a calculated one from the Materials Project"}, "values": {"mixing_energy_meV_per_atom": 3.0, "interaction_parameter_eV_per_shared_site": 0.08, "formation_energy_eV_per_atom": -0.876, "density_g_per_cm3": 7.91, "volume_Å3_per_atom": 18.95, "volume_above_vegards_law_percent": -0.1, "mean_nearest_neighbour_distances_Å": {"La–Rh": 3.41, "La–Ge": 3.27, "Sr–Rh": 3.42, "Sr–Ge": 3.29}}, "ground_state": {"method": "r²SCAN", "program": "dft", "energy_above_hull_meV_per_atom": 3}, "notes_on_the_results": {"notes": ["The mixing energy takes the end members on the cell's own k-points, and would be 3.2 meV per atom with them on their usual meshes. In our tests on small cells of metals, the k-points left errors of up to 4 meV per atom in the mixing energy.", "The structure is the supercell's average, in LaRh2Ge2's symmetry, and the atoms lie up to 0.05 Å from its sites. A learned potential took the relaxation's first steps, and DFT finished it.", "The formation energy is relative to fcc Sr (ferromagnetic in r²SCAN, unlike the real metal; the moments lower that metal by about 8 meV per Sr atom), double hcp La, fcc Rh and diamond Ge."]}, "run_times": {"this_property": ["r²SCAN single point, 12 runs: from 7 s (5 atoms, 400 k-points, light settings) to 14 s (10 atoms, 196 k-points, spin-polarised, light settings) on 4 vCPUs (AMD EPYC), summing to 2.1 min.", "r²SCAN relaxation, 2 runs (5 atoms): 15 s (400 k-points, 5 steps) and 22 s (972 k-points, 4 steps) on 4 vCPUs (AMD EPYC).", "r²SCAN single point with band energies (5 atoms, 512 k-points, bands at 210 k-points): 14 s on 4 vCPUs (AMD EPYC).", "The learned potential PET-MAD, first guess at the structure, which DFT may not use (5 atoms): 11 s on 4 vCPUs (AMD EPYC).", "r²SCAN single point, 7 runs (5 atoms): from 7 s (100 k-points, spin-polarised) to 25 s (1,152 k-points) on 4 vCPUs (AMD EPYC), summing to 91 s.", "r²SCAN single point (80 atoms, 72 k-points): 5.8 min on 16 vCPUs (AMD EPYC).", "r²SCAN relaxation (5 atoms, 400 k-points, 6 steps): 13 s on 4 vCPUs (AMD EPYC).", "r²SCAN relaxation (80 atoms, 36 k-points, 5 steps): 5.8 min on 16 vCPUs (AMD EPYC).", "r²SCAN single point with band energies (5 atoms, 512 k-points, bands at 187 k-points): 20 s on 4 vCPUs (AMD EPYC).", "The learned potential PET-MAD, relaxations of the shaken end members, with the choice of their supercell (80 atoms): 34 s on 4 vCPUs (AMD EPYC).", "icet and the learned potential PET-MAD, search for a special quasirandom structure, and its relaxation to start DFT from (80 atoms): 36 s on 4 vCPUs (AMD EPYC).", "Together these used 3.5 vCPU-hours.", "Its runs, timed or not, include those on its pure end members."]}}